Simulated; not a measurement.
{"film": "amorphous InGaZnO₄", "defect": "one Cl in place of an O", "series": "Cl atoms in place of O in amorphous InGaZnO₄, from site to site", "method": "Plane-wave PAW DFT in our DFT code, at the one k-point (¼, ¼, ¼) and at the film's own fixed lattice. r²SCAN found the structures, with the middle of a smooth cutoff at 330 eV in the searches and then at 540 eV. HSE06, DD-PBE0 and HISS are single points at those structures, at 510 eV. DD-PBE0 has 1/ε∞ = 0.276 of exact exchange, by the film's calculated ε∞, and HISS is a double range-separated hybrid. An even number of electrons was relaxed without spin, and then tested for a lower magnetic state in r²SCAN, but not in the hybrids. \"HSE06, relaxed\" is no single point, but has each structure converged again in HSE06. At each charge DFT relaxed starting structures about the site. Where a first round of those gave a form of the wanted sort, with an even number of electrons, a learned potential proposed more. The lowest form of that sort was taken, which needn't be the lowest in the cell. Where hops were searched, it then settled, step by step, into any lower minimum that it reaches with its charge kept, either over less than 0.2 eV or, if that minimum is no hop away, by a way no higher than its lowest hop. The film wasn't annealed about it. At +1 it's the ion Cl⁻ at the chosen O's site, or within 2.5 Å of it. At −1, r²SCAN searched for a form that traps two further electrons on metals, of which one lies within 4.2 Å of that site or of the ion. Where there is none, or the level (+1/−1) lies over the conduction edge, it's a shallow donor as far as this search shows, and any such trap is at most metastable. Its starts had the ion at or beside its site, so that form and level are for an ion that has had no time to diffuse away. Parting into a neutral vacancy and a distant ion is often lower, and is estimated apart, where both were calculated. That adds the vacancy's formation energy to that of the added ion that is its cell's lowest in r²SCAN, with no interaction or barrier. Charge 0 wasn't searched, since all three traps of one electron that we tested gave it to the band in a larger cell. A formation energy has the Fermi level at the same method's conduction edge, counts Cl from ½Cl₂ and O from ½O₂ at rest, and has Kumagai and Oba's correction for a charge's images. A level (q/q′) is the Fermi level at which those charges' lowest forms tie. Unless they say otherwise, levels are counted from the same method's conduction edge in the perfect cell, with its atoms at rest, so a positive one is in the band. The valence edge is that cell's highest filled level, and a level under it means that the holes would rather be in the band. Two charges' forms may lie at different places, and what is calculated from both then includes the energy of that move. The edges are from a 2×2×2 mesh through Γ. Electrons that spread over more than a quarter of the atoms are the band's, and give no value. Atoms' charges and spins, lengths and harmonic wavenumbers are r²SCAN's, the last with all but the defect's own atoms held. A free energy adds the ideal gases, those atoms' modes and an O₂'s spin states, less the chosen O's three modes for each O of the film that those atoms include or replace, and no other change in the film's vibrations or edges. To see whether the glass itself had relaxed, each of r²SCAN's forms was undone and relaxed, which can miss a gain. A form one hop away wasn't, and may include one. It's the end of a hop that was recorded, and others may end lower. In, Ga and Zn count as bonded to O, F or N within 2.65, 2.35 and 2.5 Å, and to Cl within 0.35 more. Two anions are bonded within 2.1 Å, or 2.3 with Cl. A metal's count of O leaves out an added O₂. Its bond to O is broken or made if it passes that length by 0.15 Å on both sides. Coordinates are in Å from the middle of the defect's anions, or from the O that has most of a lone hole, as are a form's distances to the chosen site and to other forms. The film's change leaves out any atom that is added or taken out, with its bonds.", "film's_making": "The film is modelled by 8 cubic, periodic and stoichiometric cells of 168 atoms, with no surface and no hydrogen of their own. A learned potential cooled each from a melt, at 10 K/ps from 1,900 to 700 K, at no pressure. r²SCAN relaxed the cells to zero pressure, though a cube keeps a shear stress of about 1 GPa, and aged them: it put a vacancy (neutral, and +2) or a proton at each O, or a hydride beside each metal atom, relaxed, undid that and relaxed again, and kept any form that was over 0.04 eV lower with no O–O or metal–metal bond. A wider search can still find lower ones. A sputtered or ALD film isn't made so, and its structure may differ.", "known_errors": "At 30 sites of ten such defects in three compositions, r²SCAN's search was repeated with up to twice the starts and other random shakes. Of their 55 forms, 51 kept their energy within 0.05 eV. The other four differed by 0.3 to 0.5 eV (20 to 35% of r²SCAN's mean gap), two each way, so a search can miss a lower form. The two that fell were among the five traps beside F or Cl, so the level (+1/−1) may well be too high, there by 0.15 eV. In cells four times as large, relaxed again in r²SCAN at the lower cutoff and with no new search, 55 formation energies moved by 0.13 eV, and 39 levels by 0.12 (root mean squares; both about 9% of that gap). Those of charged added O, of two holes and of two trapped electrons moved by up to 0.5. At the same structures, 16 r²SCAN levels differed in VASP by 0.04 eV, and 47 formation energies by 0.08 (root mean squares; 3 and 6% of that gap). At 15 sites this defect's formation energy at +1 was higher there, by 0.13 eV (9%) on average, for a reason that we haven't traced. From each method's conduction edge, 27 two-electron levels of added O, and of N, F or Cl in an O's place, lay on average 0.60 eV higher in r²SCAN than in the RPA with G₀W₀'s edge, and 0.42 higher in HSE06 (20 and 14% of G₀W₀'s gap). DD-PBE0's and HISS's differed from the RPA's by 2 and 4% of it (root mean squares).", "lab_check": "No energy or level of this defect in an amorphous film was compared with a measurement, so those and their trends with composition are unchecked. In crystals, the enthalpies of making ZnCl₂, GaCl₃ and InCl₃ from their metals' oxides and Cl₂, with O₂ given off, were compared with measured ones, at 298 K and with r²SCAN's harmonic modes. HSE06's were 0.06 eV off for each Cl (a root mean square; 25% of these small enthalpies), within our bar of 0.2 eV, r²SCAN's 28%, DD-PBE0's 24% and HISS's 9%. HSE06's changes between metals were off by 12% of the measured changes, within our bar of 50%. None has dispersion, which would lower these open crystals, so errors may cancel there. HSE06's gap of amorphous InGaZnO₄ is 21% under measured ones, and DD-PBE0's and HISS's are 8 to 9% over.", "cell": {"atoms": "In24 Ga24 Zn24 O96", "side_Å": 12.96, "film's_density_g/cm³": 5.84}, "site": "cell 4, site 130 (Ga2Zn), an O that was chosen at random, apart from its cell's others", "that_O_in_the_perfect_film": {"its_metals_(and_how_many_O_each_has)": "Ga at 1.93 Å (4 O), Zn at 1.95 Å (5 O), Ga at 1.97 Å (5 O)", "Bader_charge_e": -1.31, "electron's_potential_energy_over_the_mean_at_O_eV": 0.62, "atoms_within_3.5_Å_of_it_xyz": "O 0.00 0.00 0.00; Ga -1.16 -1.03 -1.14; Zn 1.81 0.53 -0.50; Ga -1.32 0.34 1.42; O -2.49 -0.36 0.00; O -0.69 -2.71 -0.48; O -0.15 1.62 2.34; O 2.49 -0.08 1.47; O -1.42 2.67 -0.19; O -1.14 -0.54 -2.94; Ga 1.43 0.70 2.78; O 2.67 -1.32 -1.18; O 1.67 1.01 -2.58; O -1.69 -1.31 2.43; In 1.36 -2.99 -0.82; Zn -0.04 0.97 -3.33; Zn -1.64 -2.85 1.17"}, "cell's_gap_eV": {"r²SCAN": 1.54, "HSE06": 2.65, "DD-PBE0": 3.6, "HISS": 3.55, "HSE06, relaxed": 2.73}, "calculated_static_permittivity_in_the_correction": 13.1, "charges": [{"charge": "+1", "starting_structures": "26", "it_is": "a chloride ion", "its_anions": [{"atom": "Cl", "its_metals_(and_how_many_O_each_has)": "Zn at 2.29 Å (4 O), Zn at 2.59 Å (3 O), Zn at 2.59 Å (3 O)", "Bader_charge_e": -0.68}], "from_the_chosen_site_Å": 1.47, "film's_change": {"furthest_move": "O by 0.76 Å", "move_over_0.5_Å": "2 O, 1 Ga and 1 Zn", "bonds_broken": "1 Zn–O"}, "atoms_within_3.5_Å_xyz": "Cl 0.00 0.00 0.00; Zn 2.15 -0.80 -0.04; Zn -0.10 -0.32 -2.57; Zn -0.48 1.78 1.82; O 1.75 -0.35 -2.15; O -1.97 1.96 0.69; O -2.37 -1.46 0.71; Ga -1.56 -2.45 -0.64; O -0.41 0.18 2.97; Ga -1.63 2.30 -1.09; Ga -1.84 -0.95 2.44; O -1.29 -1.82 -2.34; O 3.15 0.76 0.46; O 2.20 -1.46 2.01; O -0.04 2.85 -1.76; O -2.80 0.98 -1.71", "its_own_atoms'_wavenumbers_cm⁻¹": [297, 184, 136], "formation_energy_eV": {"r²SCAN": 0.69, "HSE06": 0.88, "DD-PBE0": 1.23, "HISS": 1.07, "HSE06, relaxed": 0.91}, "of_which_the_images'_correction_in_r²SCAN_eV": 0.13, "to_add_for_a_free_energy_eV": {"against": "1 bar of Cl₂ and 0.2 bar of O₂", "100 °C": -0.04}}, {"charge": "−1", "starting_structures": "45, of which 29 shared their charge with a band, or had no bond to hold it", "it_is": "a chloride ion, with two electrons trapped near it", "its_anions": [{"atom": "Cl", "its_metals_(and_how_many_O_each_has)": "Zn at 2.27 Å (4 O), Zn at 2.52 Å (2 O), Zn at 2.61 Å (4 O)", "Bader_charge_e": -0.68}], "trapped_electrons": {"of_the_highest_filled_level": "Zn with 2 O has 16% (and gains 0.50 e), Ga with 3 O has 15% (and gains 0.71 e)", "closest_of_those_metals": "Zn–Ga at 2.34 Å, against 2.96 in the perfect film"}, "from_the_chosen_site_Å": 1.3, "film's_change": {"furthest_move": "O by 1.58 Å", "move_over_0.5_Å": "5 O, 4 Zn and 2 Ga", "bonds_broken": "1 Ga–O and 5 Zn–O", "bonds_made": "1 In–O, 1 Ga–O and 5 Zn–O"}, "atoms_within_3.5_Å_xyz": "Cl 0.00 0.00 0.00; Zn 2.18 -0.61 -0.15; Zn -0.24 1.87 1.67; Zn -0.16 0.17 -2.60; Ga -1.58 -2.19 -0.73; O 1.72 -0.14 -2.25; O -2.44 -1.31 0.68; O -1.85 2.09 0.67; O -0.43 0.24 2.93; O -1.22 -1.54 -2.41; Ga -1.64 2.43 -1.12; Ga -1.88 -0.80 2.41; O 2.21 -1.30 1.94; O 3.11 0.97 0.40; O -0.21 2.43 -2.21", "its_own_atoms'_wavenumbers_cm⁻¹": [302, 198, 149], "trapped_electrons'_Kohn–Sham_level_from_the_conduction_edge_eV": {"r²SCAN": -0.83, "HSE06": -1.59, "DD-PBE0": -2.48, "HISS": -2.25, "HSE06, relaxed": -1.66}, "formation_energy_eV": {"r²SCAN": 2.96, "HSE06": 2.86, "DD-PBE0": 2.41, "HISS": 2.45, "HSE06, relaxed": 2.84}, "of_which_the_images'_correction_in_r²SCAN_eV": 0.01, "to_add_for_a_free_energy_eV": {"against": "1 bar of Cl₂ and 0.2 bar of O₂"}}], "between_the_charges'_forms_in_r²SCAN_Å": {"+1 and −1": 0.2}, "levels_from_the_conduction_edge_eV": {"(+1/−1)": {"r²SCAN": 1.14, "HSE06": 0.99, "DD-PBE0": 0.59, "HISS": 0.69, "HSE06, relaxed": 0.96}}, "stablest_of_these_charges_at_the_conduction_edge,_before_any_hop": {"r²SCAN": "+1", "HSE06": "+1", "DD-PBE0": "+1", "HISS": "+1", "HSE06, relaxed": "+1"}, "those_methods_agree_on_it": true, "formation_energy_of_this_site's_bare_vacancy,_before_any_settling_elsewhere,_by_charge_eV": {"+2": {"r²SCAN": 2.13, "HSE06": 2.28, "DD-PBE0": 3.09, "HISS": 3.11, "HSE06, relaxed": 2.33}, "0": {"r²SCAN": 3.6, "HSE06": 3.41, "DD-PBE0": 3.46, "HISS": 3.73, "HSE06, relaxed": 3.41}}, "energy_of_filling_it_from_½Cl₂,_with_electrons_at_the_conduction_edge_eV": {"from charge 0 to +1": {"r²SCAN": -2.91, "HSE06": -2.53, "DD-PBE0": -2.23, "HISS": -2.66, "HSE06, relaxed": -2.5}, "from charge +2 to +1": {"r²SCAN": -1.44, "HSE06": -1.4, "DD-PBE0": -1.87, "HISS": -2.04, "HSE06, relaxed": -1.42}}, "if_it_parts_into_that_vacancy_and_a_distant_ion": {"added_ions_compared_in_this_cell": 2, "formation_energy_of_the_lowest_at_−1_eV": {"r²SCAN": -1.13, "HSE06": -1.04, "DD-PBE0": -1.5, "HISS": -1.64, "HSE06, relaxed": -1.07}, "its_sum_with_the_neutral_vacancy's_eV": {"r²SCAN": 2.46, "HSE06": 2.37, "DD-PBE0": 1.96, "HISS": 2.09, "HSE06, relaxed": 2.34}, "that_sum_over_the_searched_form_at_−1_eV": {"r²SCAN": -0.5, "HSE06": -0.49, "DD-PBE0": -0.45, "HISS": -0.35, "HSE06, relaxed": -0.49}, "level_(+1/−1)_with_that_sum,_from_the_conduction_edge_eV": {"r²SCAN": 0.89, "HSE06": 0.75, "DD-PBE0": 0.37, "HISS": 0.51, "HSE06, relaxed": 0.72}}, "notes": ["At charge −1, the film doesn't go back once the defect is undone, but in r²SCAN stays 0.10 eV over where it began.", "In r²SCAN, HSE06, DD-PBE0, HISS and relaxed HSE06 it's a shallow donor here, unless the ion can leave its site behind, and this form at −1 is at most metastable."], "note_on_the_runs": "A run of rough relaxations has up to four, with the time of all and the steps of the longest.", "run_times": ["rough r²SCAN relaxations of a search, in our DFT code, 37 runs (168 atoms): 55 to 2,322 s each on 4 vCPUs (AMD EPYC, Intel Xeon).", "relaxations with a learned potential, and not DFT (168 atoms): 7 s on one shared H100.", "r²SCAN relaxation and single point, in our DFT code, 3 runs (168 atoms): 176 to 541 s each on 8 vCPUs (AMD EPYC, Intel Xeon).", "single points in HSE06, DD-PBE0, HISS, with the search for lower states, in our DFT code, 2 runs (168 atoms): 56 to 58 s each on one H100.", "HSE06 relaxation and single point, in our DFT code, 2 runs (168 atoms): 25 to 31 s each on one H100.", "r²SCAN force constants by finite differences, in our DFT code, 3 runs (168 atoms): 215 to 569 s each on 8 vCPUs (AMD EPYC, Intel Xeon).", "the molecule Cl₂ in each method, with its modes, in our DFT code (2 atoms): 143 s on 8 vCPUs (AMD EPYC).", "the molecule O₂ in each method, in our DFT code (2 atoms): 231 s on 8 vCPUs (AMD EPYC).", "r²SCAN relaxation and single point, in our DFT code (168 atoms): 13 s on one H200.", "single points in HSE06, DD-PBE0, HISS, with the search for lower states, in our DFT code (168 atoms): 51 s on one H200.", "HSE06 relaxation and single point, in our DFT code (168 atoms): 25 s on one H200.", "single points in r²SCAN, HSE06, DD-PBE0, HISS, with the search for lower states, in our DFT code (168 atoms): 118 s on one H200.", "single points in HSE06, with the search for lower states, in our DFT code (168 atoms): 38 s on one H200."]}